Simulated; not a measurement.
{"formula": "BaCaNiF6", "space_group": "P-31c", "property": "relaxed structure and formation energy", "method": {"name": "r²SCAN+U (U = 2.4 eV on Ni)", "program": "dft", "known_error": "On oxides and halides with a U in our tests, it missed measured formation enthalpies by 0.03 eV per atom and volumes by 1% on average. Its competing phases and elements may have used any of our builds. Put on one zero, their energies agreed within 0.13 meV per atom in nine of ten, but about one magnetic run in fifty ended in another state."}, "notes": ["A learned potential took the relaxation's first steps, and DFT finished it. No distortion of lower symmetry was looked for, except any that an order of spins or orbitals brings, so the crystal may be unstable against one.", "The hull is built from a list of measured and predicted phases of these elements, in the same method. Most of those were relaxed by a learned potential and then loosely by DFT, which in a few left the potential's cell as it was.", "The energies of the metals with a U, and of O₂, F₂ and Cl₂, each have a shift that is fitted to measured formation enthalpies.", "In our tests on fluorides of Cr and Co, the method favoured the metal's higher valence by about 0.2 eV per metal atom, which bears on the energy above the hull.", "The formation energy is relative to bcc Ba, fcc Ca, Ni's fitted energy and F₂'s fitted energy.", "Our list of phases has no other structure of this formula, so none was compared.", "In our tests on five chlorides and bromides, the gap in r²SCAN with a U was up to 1.5 eV too narrow. We have tested no fluoride, whose gap may be several eV too narrow.", "r²SCAN+U can choose the wrong magnetic order, or give one to a crystal that really has none."], "caution": "Some of these results are doubtful; see the notes after them.", "values": {"formation_energy_eV_per_atom": -3.527, "energy_above_hull_meV_per_atom": 75, "band_gap_eV": 5.51, "gap_is_direct": true, "least_direct_gap_eV": 5.51, "density_g_per_cm3": 3.84, "volume_Å3_per_atom": 16.8, "magnetic_order": "ferromagnetic", "kind_of_order_is_decided_in_this_method": false, "net_moment_μB_per_formula_unit": 2.0, "dimensions_of_bonding": 3, "is_polar": false, "nearest_neighbours_Å": {"Ni–F": 2.02, "Ca–F": 2.24, "Ba–F": 2.61}, "neighbours": {"Ba": "6 F at 2.61 Å [BaF₆ octahedron, angles 86 to 94°]", "Ca": "6 F at 2.24 Å [CaF₆ octahedron, angles 76 to 96°]", "Ni": "6 F at 2.02 Å [NiF₆ octahedron, angles 86 to 93°]", "F": "1 Ni at 2.02 Å, 1 Ca at 2.24 Å and 1 Ba at 2.61 Å"}, "shortest_distances_of_other_pairs_Å": {"Ca–Ni": 3.25}, "lowest_mixture_of_other_formulas": [{"formula": "Ba6Ni7F26", "space_group": "Immm", "share_of_atoms": 0.619, "formation_energy_eV_per_atom": -3.204, "structure_is_by_analogy": true}, {"formula": "CaF2", "space_group": "Fm-3m", "share_of_atoms": 0.333, "formation_energy_eV_per_atom": -4.259, "structure_is_from": "the Materials Project"}, {"formula": "BaF2", "space_group": "Fm-3m", "share_of_atoms": 0.048, "formation_energy_eV_per_atom": -4.197, "structure_is_from": "the Materials Project"}], "energy_above_that_mixture_meV_per_atom": 75}, "structure": {"cell": {"a": 5.627, "c": 11.03}, "sites": [["Ba", "2b", 0, 0, 0], ["Ca", "2c", "1/3", "2/3", 0.25], ["Ni", "2d", "2/3", "1/3", 0.25], ["F", "12i", 0.03, 0.3807, 0.6457]], "relaxed_in": "r²SCAN+U (U = 2.4 eV on Ni)", "before_relaxation": {"source": "a calculated one from the Alexandria database", "space_group": "P-31c", "cell": {"a": 5.704, "c": 11.072}, "sites": [["Ba", "2b", 0, 0, 0], ["Ca", "2c", "1/3", "2/3", 0.25], ["Ni", "2d", "2/3", "1/3", 0.25], ["F", "12i", 0.0291, 0.3809, 0.6454]]}}, "notes_on_the_results": {"notes": ["Another state ties with parallel spins, which are shown by convention.", "The lowest orders that were compared lie within 1 meV per magnetic atom of each other, so in this method the crystal would order only below about 10 K, if at all, unless other pairs of spins couple more strongly.", "Through its 6 F, Ba shares corners with 6 Ca and 6 Ni. Through its 6 F, Ca shares edges with 3 Ni, and corners with 6 Ba. Through its 6 F, Ni shares edges with 3 Ca, and corners with 6 Ba.", "The magnetic order is undecided, since the lowest states are too close to rank with confidence.", "Occupations of the d shells' natural orbitals, out of 1 for each spin, with U = 2.4 eV on Ni: Ni, majority 1.00 × 5 and minority 1.00 × 3, 0.10 × 2.", "The band gap is direct, at a point near k = (0.25, 0.25, 0.5). Both edges of the gap belong to the minority spin. The valence bands are as high at a point near k = (0.5, −0.25, 0.25), to within 0.01 eV. The conduction bands are as low at a point near k = (0.25, 0.21, 0.33), to within 0.01 eV. Here k is in the reciprocal axes of the conventional cell."]}, "run_times": {"relaxation_and_ground_state": ["The learned potential PET-OMat, first guess at the structure, which DFT may not use (18 atoms): 10 s on 4 vCPUs (Intel Xeon).", "r²SCAN+U single point, 4 runs (18 atoms): from 12 s (32 k-points, light settings) to 19 s (32 k-points, spin-polarised, light settings) on 4 vCPUs (AMD EPYC), summing to 65 s.", "r²SCAN+U single point, 6 runs (spin-polarised): from 8 s (36 atoms, 16 k-points, light settings) to 22 s (18 atoms, 196 k-points) on 16 vCPUs (AMD EPYC), summing to 86 s.", "r²SCAN+U relaxation (18 atoms, 48 k-points, spin-polarised, 4 steps): 10 s on 16 vCPUs (AMD EPYC).", "r²SCAN+U single point with band energies, 2 runs (18 atoms, 196 k-points, spin-polarised): 20 s (bands at 46 k-points) and 21 s (bands at 37 k-points) on 16 vCPUs (AMD EPYC).", "Together these used 42 vCPU-minutes."]}}